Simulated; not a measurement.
{"fragment": "Ta(CH3CH(CH2)CH3)I4", "formula": "TaC4H9I4", "abbreviations": {"CH3CH(CH2)CH3": "isobutyl, C4H9"}, "face": "Al₃Ta(110)", "about": "Part of a network of reactions for the thermal atomic layer deposition of Al3Ta on itself. The slab was cut from the crystal at rev-vdW-DF2's lattice (a = 3.846, c = 8.550 Å), and is 8.1 Å thick, with its lowest 57% of atoms held and Al outermost. In rev-vdW-DF2 it had the lowest surface energy of 23 endings of 9 low-index faces that aren't polar, each in its smallest cell, at chemical potentials midway between those of the film's equilibria with its two neighbouring solids. In rev-vdW-DF2's tests of this slab with Cl, CO and an adatom, a finer k-mesh than the energies' moved an energy of adsorption by up to 0.01 eV (0.7%), a wider cell (where the site was the same) by 0.01 eV (0.6%), and more held layers by 0.04 eV (2.3%), where the percentages are of those energies' mean size.", "method": "Plane-wave PAW DFT. rev-vdW-DF2 made the structures and vibrations, from starts that learned potentials proposed, and r²SCAN+rVV10, optB88-vdW and RPBE are single points on those structures. optB88-vdW is close kin to rev-vdW-DF2, so their agreement shows little, and RPBE has no dispersion, so it binds large fragments too weakly. A star marks what is adsorbed. Each fragment is alone in its cell on a clean face, where a film that grows is crowded and rough. Energies are electronic, with no zero-point energy unless they say so. The slab is Al66Ta18, with its lowest 48 atoms held, in a cell of 1.40 nm² by 27.5 Å, with a dipole correction. Its k-mesh is 2×2 shifted for structures and 3×3 for energies, which are extrapolated from a Gaussian smearing of 0.2 eV. Each energy had a search for lower electronic states. rev-vdW-DF2's also tested for a magnet, and the other methods have spin only where it found one. Free molecules and solids were relaxed in rev-vdW-DF2 too, in cells and meshes of their own, and each method has one cutoff for them and the slab. Atoms count as bonded within 1.22 times the sum of their covalent radii plus 0.1 Å, and hollows of different stacking aren't told apart. Wavenumbers are with the slab held still, so by the reduced mass the stretch of a bond to one of its atoms is too low, by up to about half where that atom is much the lighter.", "search": "The learned potential PET-MAD relaxed 112 starts, which were made by docking it at random sites. It then tried 96 changes to the lowest. Another learned potential relaxed 144 more starts. DFT relaxed 5 of the proposed structures.", "known_errors": ["Against 9 binding energies of H, O and small molecules on Ru, Rh and Ir, derived from measurements, the mean absolute error was 0.33 eV (29% of the mean size) in rev-vdW-DF2, 0.49 (43%) in r²SCAN+rVV10, 0.33 (29%) in optB88-vdW and 0.29 (25%) in RPBE. In rev-vdW-DF2, all of them were too strong. RPBE's error is mostly that of NH₃ and two alkanes, which it binds too weakly or not at all. In rev-vdW-DF2, 7 differences between them of over 0.2 eV (0.61 on average) were 25% off, and 100% had the right sign. So rev-vdW-DF2 missed our pass mark (0.2 eV and 25%, with differences under 50% off and 85% right in sign). Trends between faces are barely tested. No measured case had a halogen, a precursor or a large ligand, or was on Mo or a compound.", "In all 26 whole reactions that were checked against tabulated enthalpies (of metal halides, carbonyls and RuO₄), all four methods put the way from the gaseous precursor to the film too far uphill, by a mean 1.6 to 1.9 eV a molecule (47% to 57% of the mean size). Their spread doesn't show this error, and how it's shared among the steps is unknown.", "A random 75 early fragments were searched again, about three times as hard and from another seed. In rev-vdW-DF2 that found a state over 0.1 eV lower (3% of a mean formation energy) in 6 of them, by at most 0.8 eV. The larger ones among them had had about 50 to 65 starts on PET-MAD, where later ones have 112."], "first_starts_that_became_something_else_on_PET-MAD": {"Ta(CH3CH(CH2)CH3)I3* + I*": 25, "Ta(CH3CH(CH2)CH3)I2* + 2 I*": 15, "Ta(CH3CH(CH2)CH3)I* + 3 I*": 2, "TaI4* + CH3CH(CH2)CH3*": 2}, "formation_energy_eV": {"reaction": "Ta(solid) + 4 CH4(g) + 4 HI(g) → Ta(CH3CH(CH2)CH3)I4* + 5.5 H2(g)", "rev-vdW-DF2": -2.46, "r²SCAN+rVV10": -2.33, "optB88-vdW": -2.74, "RPBE": 0.45, "range": "3.19 eV, 160% of their mean size (0.41 eV without RPBE)", "signs": "differ, but only by RPBE's"}, "in_rev-vdW-DF2": {"bonded": "Ta to 4 Al and 1 Ta; C to 1 Al; I to 1 Al (×2); I to 2 Al", "bonds_to_the_slab_Å": {"Ta1–Al(s)": [2.8, 2.91, 3.1, 3.25], "Ta1–Ta(s)": [2.85], "C2–Al(s)": [2.07], "I16–Al(s)": [2.65], "I17–Al(s)": [2.82], "I18–Al(s)": [2.84, 3.1]}, "own_bonds_Å": {"Ta1–C2": 2.48, "Ta1–H4": 2.18, "C2–C5": 1.56, "C5–C7": 1.53, "C5–C11": 1.53, "Ta1–I15": 3.21, "Ta1–I16": 3.0, "Ta1–I17": 2.92, "Ta1–I18": 2.98}, "bader_charge_e": -2.06, "bader_charges_e": {"Ta1": 0.89, "C2": -0.78, "C5": 0.07, "C7": 0.01, "C11": 0.02, "I15": -0.5, "I16": -0.6, "I17": -0.55, "I18": -0.55}, "work_function_eV": {"clean": 4.01, "with_it": 5.02}, "d_band_centre_of_the_bonded_atoms_when_clean_eV": 0.47, "largest_move_of_a_slab_atom_Å": 0.19, "poses_and_their_eV_above_it_on_the_structures_mesh": [["Ta to 4 Al and 1 Ta; C to 1 Al; I to 1 Al (×2); I to 2 Al", 0.0], ["Ta to 4 Al and 1 Ta; C to 1 Al; I to 2 Al; I to 1 Al (×2)", 0.01], ["Ta to 4 Al and 1 Ta; C to 1 Al; I to 2 Al (×3)", 0.12], ["Ta to 3 Al; I to 2 Al (×2); I to 1 Al (×2)", 0.19]], "structure_Å": "Ta1 0.00 0.00 1.65; C2 -1.31 2.02 2.23; H3 -2.38 1.75 2.30; H4 -0.86 1.42 3.07; C5 -1.18 3.49 2.75; H6 -1.56 4.17 1.96; C7 0.26 3.89 3.07; H8 0.69 3.26 3.85; H9 0.28 4.94 3.42; H10 0.92 3.83 2.18; C11 -2.08 3.66 3.97; H12 -3.13 3.42 3.73; H13 -1.76 3.00 4.80; H14 -2.05 4.70 4.33; I15 -0.04 -0.02 4.86; I16 1.11 -2.61 2.61; I17 2.61 0.95 2.53; I18 -2.60 -1.17 2.50; Ta(s) 0.35 -0.07 -1.18; Al(s) 1.81 -2.19 0.08; Al(s) -1.04 2.15 0.18; Al(s) -1.00 -2.23 0.07; Al(s) 1.72 2.06 0.09; Al(s) -3.74 -2.15 0.09"}, "doubts": ["Some of these results are doubtful; see the notes after them."], "notes_on_the_results": {"doubts": ["In DFT 1 of its 5 starts didn't stay whole, and the lowest of those became Ta(CH3CH(CH2)CH3)I* + 3 I*, so this minimum may be a high and short-lived one, whose energy is no guide to how strongly the face binds it."]}, "run_times": ["a search for a fragment's poses with the learned potential PET-MAD (102 atoms): 929 s on 16 vCPUs (AMD EPYC).", "relaxations with a learned potential, and not DFT (102 atoms): 28 s on one shared H100.", "rev-vdW-DF2 relaxation of a slab, 6 runs (84 to 102 atoms): 35 to 1,370 s each on 16 vCPUs (AMD EPYC, Intel Xeon).", "rev-vdW-DF2 single point on a slab, with a search for lower electronic states, 3 runs (84 to 102 atoms): 17 to 1,019 s each on 16 vCPUs (AMD EPYC, Intel Xeon).", "r²SCAN+rVV10 single point on a slab, with a search for lower electronic states, 2 runs (84 to 102 atoms): 101 to 184 s each on 16 vCPUs (AMD EPYC).", "optB88-vdW single point on a slab, with a search for lower electronic states, 2 runs (84 to 102 atoms): 38 to 191 s each on 16 vCPUs (AMD EPYC, Intel Xeon).", "RPBE single point on a slab, with a search for lower electronic states, 2 runs (84 to 102 atoms): 43 to 72 s each on 16 vCPUs (AMD EPYC, Intel Xeon).", "rev-vdW-DF2 force constants of an adsorbate by finite differences in the DFT code, 3 runs (102 atoms): 758 to 2,517 s each on 16 vCPUs (AMD EPYC, Intel Xeon)."]}